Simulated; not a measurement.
{"formula": "KScP2S6", "space_group": "Fdd2", "property": "electric field gradients and quadrupole couplings", "method": {"name": "r²SCAN+rVV10", "program": "dft", "known_error": "In our tests on 74 crystals, 83 quadrupole couplings of various elements lay typically 10% from the measured ones, and within 25% four times in five, though small ones can be far off."}, "notes": ["The gradients are for atoms at rest. Vzz is the tensor's principal value of largest size. A coupling is the size of eQVzz/h, for the isotope's tabulated quadrupole moment Q (Stone, IAEA, INDC(NDS)-0833, 2021). A site's number counts its element's sites in the structure's order.", "The remaining notes are on the crystal's structure and ground state.", "The gap in r²SCAN+rVV10 is typically 20 to 30% too narrow, by our tests."], "caution": "Some of these results are doubtful; see the notes after them.", "values": {"sites": {"K": {"Vzz_1e21_V_per_m2": -0.95, "asymmetry": 0.2, "isotope": "39K", "quadrupole_coupling_size_MHz": 1.39, "highest_NQR_line_MHz": 0.7}, "Sc": {"Vzz_1e21_V_per_m2": -0.94, "asymmetry": 0.96, "Vzz_axis": "at 46° to its shortest bond (to S)", "isotope": "45Sc", "quadrupole_coupling_size_MHz": 5.0, "highest_NQR_line_MHz": 0.965}, "P": {"Vzz_1e21_V_per_m2": -0.191, "asymmetry": 0.93}, "S1": {"Vzz_1e21_V_per_m2": 17.8, "asymmetry": 0.21, "isotope": "33S", "quadrupole_coupling_size_MHz": 29.9, "highest_NQR_line_MHz": 15.1}, "S2": {"Vzz_1e21_V_per_m2": 17.8, "asymmetry": 0.23, "isotope": "33S", "quadrupole_coupling_size_MHz": 29.9, "highest_NQR_line_MHz": 15.1}, "S3": {"Vzz_1e21_V_per_m2": 18.1, "asymmetry": 0.11, "isotope": "33S", "quadrupole_coupling_size_MHz": 30.4, "highest_NQR_line_MHz": 15.2}}}, "structure": {"cell": {"a": 8.924, "b": 11.044, "c": 22.148}, "sites": [["K", "8a", 0, 0, 0], ["Sc", "8a", 0, 0, 0.3417], ["P", "16b", 0.1023, 0.439, 0.6791], ["S", "16b", 0.0097, 0.2337, 0.3601], ["S", "16b", 0.0303, 0.2668, 0.6665], ["S", "16b", 0.0482, 0.2183, 0.5104]], "relaxed_in": "r²SCAN+rVV10", "starting_structure": "a guess, made by putting other elements into another crystal's structure, and relaxing or resizing it with learned potentials"}, "ground_state": {"method": "r²SCAN+rVV10", "program": "dft", "energy_above_hull_meV_per_atom": 0, "magnetic_order": "none"}, "notes_on_the_results": {"notes": ["Where the asymmetry is near 1, Vzz's sign and axis say little."]}, "run_times": {"this_property": ["r²SCAN+rVV10 single point with electric field gradients (20 atoms, 96 k-points): 19 s on 16 vCPUs (Intel Xeon)."]}}